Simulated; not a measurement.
{"material": "amorphous SiO₂/largely crystalline HfO₂ with an oxide layer of 75% Y and 25% La", "family": "dipole layers between amorphous silica and largely crystalline hafnia", "design": {"dopant": "Y", "codopant": "La", "share": 25}, "added_cations_1e14_per_cm2": {"La": 1.81, "Y": 5.44}, "method": "Learned potentials made this structure. NEP89 quenched the two films, and PET-MAD relaxed them, and then, with every mass set to 25 u, melted the middle of the stack at 5000 K, held it at 3200 K for 4.5 ps, cooled it to 1400 K in 9 ps and then to 100 K, and relaxed it. r²SCAN at 500 eV (PAW, Γ point, dipole correction) then relaxed it for up to 12 steps, towards 0.12 eV/Å. Atoms tagged 0 stayed where the potentials put them, and those tagged 2 moved as one body. The undoped stacks' and crystalline oxides' values were calculated beforehand in the DFT code, with the same PAW files. A threshold shift is the vacuum step of a blank, which is the same stack with a layer of HfO₂, less this stack's.", "check_against_measurements": "This method missed its check: for six elements, differences between mean shifts were 0.32 V off, where 0.25 was allowed and predicting no change gives 0.44. That supports a large change's direction, and not its size. The other quantities are unchecked. Measured with Y alone, in other stacks: −0.14 V for 0.1 nm of its oxide, and −0.22 V for 0.7 nm (Zheng et al., IEEE Transactions on Electron Devices, 2022).", "limits": "There is no silicon channel, gate metal or fixed charge, and the layer was put at the interface by hand. The potentials have no explicit long-range electrostatics. PET-MAD's energies favour large dipoles more than r²SCAN's do, so it probably exaggerates differences between layers. The slab's free faces can set its gap. The melt's height is fixed by an assumed volume for each oxide, which the added thickness mostly repeats.", "note": "This is one small glass. Its step scatters from glass to glass by 0.6 to 1.2 V, depending on the layer, so only the mean of many is a prediction. A state's shares are as the DFT code divides it among the atoms, and another division would give other shares.", "zero_of_the_shifts": "The blank only adds HfO₂ to HfO₂, which should shift nothing, yet its vacuum step lies 0.26 ± 0.05 V from that of the stack with no layer, for an unknown cause. So the zero of these shifts is unsure by about that much, and those from the blank were mostly more negative than the measured ones.", "threshold_shift_of_all_cells_V": {"mean": -0.357, "standard_error": 0.072, "cells": 128, "mean_from_the_stack_with_no_layer": -0.092}, "r2SCAN": {"vacuum_step_hafnia_less_silica_eV": -1.009, "slab_gap_eV": 4.032, "highest_filled_state_shares": {"O": 0.96, "Si": 0.01, "Hf": 0.02, "Y": 0.01, "La": 0.01}, "lowest_empty_state_shares": {"O": 0.4, "Si": 0.0, "Hf": 0.6, "Y": 0.0, "La": 0.0}, "threshold_shift_V": -0.631, "largest_force_left_eV_per_angstrom": 0.099, "dopants": {"La": {"effective_coordination_number": 6.23, "oxygen_bond_angstrom": 2.497, "share_of_its_oxygens_on_Si": 0.5, "share_of_its_oxygens_on_Hf": 0.5}, "Y": {"effective_coordination_number": 4.91, "oxygen_bond_angstrom": 2.231, "share_of_its_oxygens_on_Si": 0.58, "share_of_its_oxygens_on_Hf": 0.42}}, "Si_O_Si_bridges": 40, "oxygens_on_one_Si": 16, "O_O_bonds": 0}, "HSE06_on_that_structure": {"vacuum_step_hafnia_less_silica_eV": -1.135, "slab_gap_eV": 5.043}, "structure_from_the_learned_potentials": {"cell_angstrom": [10.5, 10.5, 29.0], "elements": "O O Si O Si O Si O O O O Si O Si O O Si O O O O O O Si O O O O Si O O O Si Si Si O O Si O O Si O Si O O Si Si O O Si O Si Si O Si Si O O O O O O O O O O O Si O O Si Si O O Hf Hf O O O Hf Hf O O O O Hf Hf O Hf O Hf Hf O O O O O O O Hf Hf O O O O O O O O O Hf Hf O O O Hf Hf O O Hf O Hf O O O O Hf O Hf Hf O Hf Hf O O O O O Hf O Hf O O O O Y Y O La O Y Y O O O O La O O Y O Y O O", "tags": "00001100111011010101000000110000100001011011001110101111010001100100101011122122111212212221211121221111211112211212122221222111222112221212122111111111111111111111", "positions_angstrom": [[2.664, 7.051, 7.444], [5.564, 3.476, 7.916], [6.219, 0.589, 6.946], [2.446, 10.055, 8.856], [3.792, 3.497, 15.752], [8.165, 10.206, 10.163], [6.163, 3.412, 6.415], [1.375, 8.033, 5.412], [0.196, 10.438, 10.07], [6.7, 6.569, 9.972], [0.599, 6.55, 11.992], [8.824, 4.387, 7.233], [9.219, 6.16, 15.229], [5.224, 10.017, 11.577], [7.292, 1.156, 8.058], [2.817, 4.308, 12.02], [5.41, 6.345, 5.922], [4.083, 7.156, 9.799], [6.736, 7.254, 5.612], [2.087, 1.81, 11.942], [0.376, 8.959, 7.663], [8.032, 5.595, 7.913], [9.531, 3.603, 8.474], [0.558, 3.048, 8.496], [3.46, 4.846, 8.494], [6.916, 9.828, 6.211], [9.622, 8.646, 11.663], [5.753, 0.388, 10.3], [0.179, 8.973, 6.065], [4.008, 6.889, 5.228], [3.392, 2.081, 8.516], [5.607, 4.732, 5.598], [4.492, 4.226, 11.817], [7.649, 8.38, 6.403], [3.836, 6.4, 8.371], [9.908, 4.815, 6.093], [5.872, 1.86, 5.949], [1.585, 3.255, 11.563], [5.21, 6.528, 7.52], [1.075, 8.058, 10.02], [8.536, 7.463, 16.026], [7.77, 8.082, 8.014], [5.404, 7.012, 10.802], [9.278, 6.729, 9.855], [9.162, 8.438, 5.766], [3.307, 0.58, 7.894], [7.929, 6.788, 8.961], [9.008, 7.326, 17.631], [0.284, 3.711, 12.437], [0.934, 4.253, 5.987], [1.582, 9.678, 13.584], [4.21, 3.451, 8.78], [7.212, 0.967, 9.739], [5.387, 3.421, 12.871], [0.99, 9.427, 9.084], [9.46, 10.177, 11.129], [0.987, 2.714, 5.366], [4.64, 3.542, 10.342], [1.383, 4.032, 7.517], [1.86, 5.415, 5.354], [4.829, 0.07, 7.642], [1.142, 3.225, 9.981], [7.701, 2.258, 10.55], [2.594, 0.757, 6.438], [7.766, 3.491, 6.434], [10.058, 4.983, 17.934], [0.278, 0.039, 5.558], [2.464, 6.873, 5.824], [5.717, 8.428, 11.519], [0.528, 1.597, 7.747], [10.298, 7.379, 10.9], [1.073, 1.298, 6.217], [2.83, 3.284, 17.033], [3.759, 2.165, 14.813], [8.746, 5.272, 19.557], [2.415, 8.646, 23.352], [0.945, 8.649, 21.958], [0.34, 8.672, 18.611], [8.915, 8.657, 21.751], [2.417, 1.644, 23.351], [8.896, 8.393, 19.501], [7.531, 4.39, 18.111], [9.694, 3.381, 20.059], [1.269, 10.397, 23.772], [10.136, 0.056, 20.114], [2.416, 5.142, 23.349], [10.333, 3.395, 22.236], [4.783, 5.263, 18.016], [7.67, 5.148, 23.336], [3.714, 6.895, 23.721], [5.079, 6.896, 22.246], [3.593, 1.469, 19.628], [3.713, 10.395, 23.727], [6.99, 1.962, 18.994], [5.286, 8.847, 18.005], [2.767, 7.239, 18.787], [8.916, 1.646, 21.754], [9.876, 1.632, 17.819], [0.948, 5.145, 21.953], [5.077, 10.396, 22.248], [3.624, 5.411, 19.591], [4.848, 6.904, 20.223], [5.01, 10.466, 20.13], [1.717, 1.937, 19.055], [3.662, 8.65, 21.766], [3.612, 9.824, 11.616], [10.229, 6.706, 20.081], [4.558, 3.426, 19.948], [3.519, 8.994, 15.857], [6.191, 8.647, 21.952], [5.08, 3.395, 22.245], [0.974, 3.399, 17.782], [2.676, 10.13, 19.182], [6.193, 1.644, 21.959], [9.106, 8.896, 15.482], [10.334, 6.896, 22.234], [0.877, 0.07, 18.404], [8.966, 6.9, 23.704], [6.523, 10.394, 23.77], [7.668, 8.648, 23.337], [8.919, 5.148, 21.751], [4.059, 8.644, 19.551], [1.269, 3.396, 23.772], [8.964, 10.399, 23.714], [3.665, 1.643, 21.765], [7.028, 0.636, 16.232], [1.714, 8.728, 15.364], [1.801, 4.913, 18.932], [7.671, 1.645, 23.342], [10.331, 10.399, 22.239], [3.713, 3.392, 23.721], [6.23, 0.139, 17.99], [8.835, 1.597, 19.613], [6.193, 5.148, 21.951], [6.524, 3.4, 23.767], [1.272, 6.894, 23.767], [0.828, 10.367, 16.394], [8.964, 3.398, 23.707], [0.807, 6.717, 18.206], [3.665, 5.142, 21.765], [5.755, 3.46, 18.154], [0.947, 1.647, 21.956], [6.525, 6.898, 23.765], [7.926, 10.062, 18.911], [9.414, 0.682, 12.38], [2.27, 8.166, 12.131], [8.839, 2.704, 12.3], [7.665, 6.905, 19.873], [4.703, 7.033, 16.202], [1.256, 6.956, 16.302], [6.035, 1.968, 14.426], [9.206, 0.507, 15.671], [4.955, 5.835, 11.825], [8.21, 2.609, 14.478], [0.271, 3.577, 15.879], [5.483, 0.316, 12.992], [1.217, 5.355, 14.235], [6.921, 7.254, 15.926], [3.462, 4.934, 15.114], [3.085, 0.704, 13.326], [4.72, 1.557, 17.986], [8.745, 4.3, 16.133], [5.462, 3.462, 16.131], [2.467, 7.243, 13.99]]}, "structure_after_r2SCAN": {"cell_angstrom": [10.5, 10.5, 29.0], "elements": "O O Si O Si O Si O O O O Si O Si O O Si O O O O O O Si O O O O Si O O O Si Si Si O O Si O O Si O Si O O Si Si O O Si O Si Si O Si Si O O O O O O O O O O O Si O O Si Si O O Hf Hf O O O Hf Hf O O O O Hf Hf O Hf O Hf Hf O O O O O O O Hf Hf O O O O O O O O O Hf Hf O O O Hf Hf O O Hf O Hf O O O O Hf O Hf Hf O Hf Hf O O O O O Hf O Hf O O O O Y Y O La O Y Y O O O O La O O Y O Y O O", "tags": "00001100111011010101000000110000100001011011001110101111010001100100101011122122111212212221211121221111211112211212122221222111222112221212122111111111111111111111", "positions_angstrom": [[2.664, 7.051, 7.444], [5.564, 3.476, 7.916], [6.219, 0.589, 6.946], [2.446, 10.055, 8.856], [3.623, 3.291, 15.446], [8.127, 10.204, 10.179], [6.163, 3.412, 6.415], [1.375, 8.033, 5.412], [0.135, 10.424, 10.07], [6.729, 6.456, 9.947], [0.609, 6.468, 11.882], [8.824, 4.387, 7.233], [9.026, 5.961, 14.735], [5.198, 9.915, 11.422], [7.292, 1.156, 8.058], [2.796, 4.239, 11.922], [5.41, 6.345, 5.922], [4.105, 7.164, 9.787], [6.736, 7.254, 5.612], [2.171, 1.661, 11.889], [0.376, 8.959, 7.663], [8.032, 5.595, 7.913], [9.531, 3.603, 8.474], [0.558, 3.048, 8.496], [3.46, 4.846, 8.494], [6.916, 9.828, 6.211], [9.491, 8.569, 11.604], [5.707, 0.33, 10.178], [0.179, 8.973, 6.065], [4.008, 6.889, 5.228], [3.392, 2.081, 8.516], [5.607, 4.732, 5.598], [4.467, 4.215, 11.78], [7.649, 8.38, 6.403], [3.836, 6.4, 8.371], [9.908, 4.815, 6.093], [5.872, 1.86, 5.949], [1.638, 3.085, 11.52], [5.21, 6.528, 7.52], [1.063, 8.065, 9.997], [8.316, 7.293, 15.457], [7.77, 8.082, 8.014], [5.466, 6.969, 10.76], [9.312, 6.698, 9.81], [9.162, 8.438, 5.766], [3.307, 0.58, 7.894], [7.955, 6.782, 8.95], [8.741, 7.243, 17.071], [0.303, 3.537, 12.339], [0.934, 4.253, 5.987], [1.408, 9.278, 13.021], [4.21, 3.451, 8.78], [7.174, 0.936, 9.709], [5.436, 3.499, 12.798], [0.98, 9.448, 9.091], [9.419, 10.116, 11.143], [0.987, 2.714, 5.366], [4.676, 3.547, 10.317], [1.383, 4.032, 7.517], [1.86, 5.415, 5.354], [4.829, 0.07, 7.642], [1.186, 3.144, 9.949], [7.613, 2.241, 10.511], [2.594, 0.757, 6.438], [7.766, 3.491, 6.434], [9.859, 4.894, 17.486], [0.278, 0.039, 5.558], [2.464, 6.873, 5.824], [5.833, 8.378, 11.434], [0.528, 1.597, 7.747], [10.295, 7.381, 10.876], [1.073, 1.298, 6.217], [2.66, 3.067, 16.728], [3.627, 1.99, 14.483], [8.556, 5.13, 19.095], [2.204, 8.489, 22.827], [0.734, 8.492, 21.433], [0.145, 8.536, 18.055], [8.704, 8.5, 21.226], [2.206, 1.487, 22.826], [8.695, 8.248, 18.957], [7.362, 4.229, 17.696], [9.579, 3.217, 19.534], [1.058, 10.24, 23.247], [9.95, -0.123, 19.587], [2.205, 4.985, 22.824], [10.122, 3.238, 21.711], [4.62, 5.123, 17.527], [7.459, 4.991, 22.811], [3.503, 6.738, 23.196], [4.868, 6.74, 21.721], [3.388, 1.308, 19.091], [3.502, 10.238, 23.202], [6.815, 1.792, 18.512], [5.053, 8.71, 17.43], [2.591, 7.094, 18.246], [8.705, 1.49, 21.229], [9.709, 1.51, 17.337], [0.737, 4.988, 21.428], [4.866, 10.239, 21.723], [3.45, 5.275, 19.067], [4.651, 6.77, 19.702], [4.796, 10.302, 19.61], [1.488, 1.745, 18.646], [3.45, 8.493, 21.24], [3.619, 9.589, 11.428], [10.033, 6.593, 19.568], [4.365, 3.271, 19.471], [3.254, 9.23, 15.174], [5.98, 8.491, 21.427], [4.869, 3.238, 21.72], [0.749, 3.253, 17.431], [2.504, 9.976, 18.542], [5.982, 1.488, 21.434], [8.899, 8.69, 14.853], [10.124, 6.74, 21.709], [0.672, -0.069, 17.857], [8.755, 6.743, 23.179], [6.312, 10.237, 23.245], [7.457, 8.491, 22.812], [8.708, 4.992, 21.226], [3.87, 8.5, 19.01], [1.058, 3.24, 23.247], [8.754, 10.242, 23.189], [3.454, 1.486, 21.24], [6.888, 0.441, 15.757], [1.486, 8.604, 14.86], [1.598, 4.795, 18.491], [7.46, 1.488, 22.816], [10.12, 10.242, 21.714], [3.502, 3.235, 23.196], [6.052, -0.016, 17.49], [8.662, 1.426, 19.098], [5.982, 4.991, 21.426], [6.313, 3.243, 23.242], [1.061, 6.737, 23.242], [0.59, 10.249, 15.822], [8.753, 3.241, 23.182], [0.634, 6.585, 17.741], [3.454, 4.986, 21.24], [5.587, 3.316, 17.753], [0.736, 1.491, 21.431], [6.314, 6.741, 23.24], [7.714, 9.919, 18.456], [9.329, 0.608, 12.428], [2.537, 7.718, 11.824], [8.8, 2.727, 12.174], [7.48, 6.76, 19.36], [4.483, 6.942, 15.608], [1.051, 6.849, 15.834], [5.911, 1.851, 14.158], [9.033, 0.294, 14.975], [4.859, 5.863, 11.781], [8.088, 2.508, 14.209], [0.148, 3.496, 15.514], [5.4, 0.193, 12.826], [1.106, 5.21, 14.014], [6.704, 7.07, 15.304], [3.301, 4.732, 14.828], [3.014, 0.305, 13.241], [4.564, 1.398, 17.494], [8.564, 4.162, 15.749], [5.296, 3.299, 15.778], [2.672, 7.053, 13.798]]}, "run_times": ["melt and quench of 2 cells with the learned potential PET-MAD, 64 runs (164 atoms): 2,254 to 5,238 s each on 4 vCPUs (AMD EPYC, Intel Xeon).", "r²SCAN relaxation, 128 runs (164 atoms): 128 to 759 s each on 16 vCPUs (AMD EPYC, Intel Xeon).", "HSE06 single point, 4 runs (164 atoms): 476 to 512 s each on 16 vCPUs (AMD EPYC)."]}